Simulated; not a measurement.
{"material": "amorphous Zn₄₂Ge₂₅In₁₇Al₁₆ oxide", "family": "amorphous oxide semiconductors", "design": {"base": "Zn", "second": "Ge", "second_percent": 25, "third": "In", "third_percent": 17, "fourth": "Al", "fourth_percent": 16}, "nominal_atomic_percent": {"Al": 6.63, "Ge": 10.35, "In": 7.04, "O": 58.59, "Zn": 17.39}, "method": "One cell of this glass, which learned potentials quenched from the melt and DFT then relaxed. One cell's values scatter about the glass's. Springs kept the hot anions from pairing. So fast a quench leaves more disorder than a real glass has, and the composition may really crystallise or unmix. VASP then calculated the cells in r²SCAN+rVV10 at one k-point, without spin. A cell counts as relaxed if no force is over 0.15 eV/Å. A learned potential proposes how the ions follow a strain or a field, and directions in which it slides are pinned. That can leave one cell's modulus a fifth too high. The moduli are Voigt's averages, an upper bound. Neighbours are counted within 1.32 times the cation's usual distance to its three nearest anions, and their means are over the cations. The mean bond length averages each kind of bond's median. The formation energy is from the elements' crystals and molecules, whose runs had their own cutoff and k-meshes, with no correction. The electrons' responses are plain r²SCAN's. The spectrum is of independent electrons on a finer mesh, with the empty bands raised by HSE06's shift. Tauc's line is fitted where α is 30,000 to 200,000 per cm, and no gap is given where it ends well below the cells' lowest transitions. The index is at 633 nm, from ε∞ in a finite field, with that spectrum's dispersion.", "check_against_measurements": {"summary": "Against measurements on dense films and bulk glasses of oxides and oxynitrides, this method's mean error, and its root-mean-square error in a change, were: density 1% low and 5% (45 cases); Young's modulus 18% low and 21% (29 cases); index 1% high and 3% (34 cases); dielectric constant κ 3% low and 37% (76 cases); Tauc gap 13% low and 23% (31 cases, and 1 with no value). Over amorphous materials of all sorts, they were 1% high and 2% for 50 bond lengths, and 1% high and 13% for 53 coordination numbers. No formation energy or thermal conductivity was compared.", "properties": {"density": {"bar": "met", "least_change_taken_as_resolved": "12%"}, "Young's modulus": {"bar": "missed, with an error in a change of 21% (23% among films), against a bar of 11% and 64% for predicting no change", "least_change_taken_as_resolved": "26%"}, "refractive index": {"bar": "missed, with an error in a change of 4.1% among films, against a bar of 3.5% and 19% for predicting no change", "least_change_taken_as_resolved": "7%"}, "dielectric constant κ": {"bar": "missed, with an error in a change of 37% (45% among films), against a bar of 15% and 90% for predicting no change", "least_change_taken_as_resolved": "57%"}, "mean bond length": {"bar": "missed, with an error in a change of 2.7% among films, against a bar of 2% and 22% for predicting no change", "least_change_taken_as_resolved": "4%"}, "mean coordination number": {"bar": "missed, with an error in a change of 13% (15% among films), against a bar of 10% and 69% for predicting no change", "least_change_taken_as_resolved": "17%"}}}, "atoms_in_the_cell": {"Al": 7, "Ge": 11, "In": 7, "O": 61, "Zn": 18}, "density_g_per_cm3": 5.247, "youngs_modulus_gpa": 106.723, "mean_coordination": 4.442, "mean_bond_length_angstrom": 1.94, "formation_energy_ev_per_atom": -1.957, "static_dielectric_constant": 11.729, "refractive_index": 1.924, "bulk_modulus_gpa": 97.996, "shear_modulus_gpa": 40.472, "electronic_dielectric_constant": 3.57, "hse06_gap_between_levels_at_gamma_ev": 3.011, "failures": [], "structure_from_the_learned_potential": {"cubic_cell_side_angstrom": 10.789, "positions_angstrom": {"Al": [[7.418, 7.881, 1.222], [8.848, 6.051, 8.037], [9.964, 8.751, 7.2], [10.484, 5.889, 4.373], [10.353, 8.94, 4.253], [1.768, 3.919, 3.129], [2.286, 5.61, 5.545]], "Ge": [[7.801, 4.125, 4.107], [2.836, 8.221, 4.174], [7.934, 0.239, 4.283], [3.255, 5.323, 8.594], [3.088, 1.207, 3.007], [8.606, 5.102, 0.803], [2.447, 10.536, 9.154], [8.151, 0.251, 0.997], [3.45, 5.453, 0.939], [0.222, 4.415, 9.455], [6.403, 4.155, 7.019]], "In": [[10.721, 1.089, 8.379], [2.685, 2.551, 0.013], [0.132, 1.261, 4.474], [5.384, 6.803, 3.544], [5.208, 8.638, 9.658], [0.595, 10.457, 1.372], [9.732, 8.464, 9.986]], "O": [[9.618, 7.352, 3.991], [9.486, 4.474, 4.766], [6.534, 0.365, 5.354], [0.178, 9.296, 5.894], [10.387, 10.381, 3.179], [8.585, 9.521, 4.877], [8.356, 9.323, 0.581], [7.085, 5.739, 4.201], [2.837, 6.25, 7.098], [8.891, 7.389, 6.9], [3.346, 6.503, 4.444], [9.332, 9.93, 8.4], [6.398, 3.052, 3.693], [2.239, 4.202, 1.3], [0.912, 2.785, 9.551], [4.065, 8.512, 3.026], [0.631, 2.579, 2.922], [7.581, 3.464, 5.943], [8.497, 3.999, 2.276], [4.055, 4.802, 10.185], [8.78, 1.857, 8.274], [3.112, 8.942, 9.322], [7.201, 5.423, 7.964], [3.052, 8.872, 5.81], [2.353, 0.834, 1.431], [0.761, 6.43, 5.666], [7.341, 4.38, 10.607], [0.461, 8.448, 0.634], [10.142, 4.332, 0.241], [7.238, 1.022, 10.479], [2.655, 6.979, 0.828], [4.66, 2.539, 0.693], [1.794, 0.177, 7.599], [6.402, 7.312, 10.701], [9.972, 4.603, 8.023], [4.79, 5.363, 2.059], [3.04, 3.65, 8.039], [5.345, 9.875, 0.521], [6.676, 8.25, 2.728], [2.081, 0.506, 4.28], [0.313, 2.108, 6.456], [7.345, 0.263, 2.558], [3.358, 2.921, 3.217], [4.997, 4.786, 6.279], [6.124, 9.87, 8.176], [6.085, 2.939, 8.28], [1.569, 5.604, 9.414], [0.46, 8.141, 8.391], [3.919, 1.641, 6.197], [5.964, 7.809, 5.552], [4.681, 0.6, 3.289], [8.648, 6.664, 1.473], [0.783, 5.469, 3.027], [9.708, 1.048, 0.907], [4.685, 6.623, 8.654], [9.16, 6.545, 9.671], [0.943, 0.03, 10.036], [1.254, 8.393, 3.47], [1.929, 4.041, 4.969], [3.634, 1.033, 9.49], [8.901, 1.678, 4.455]], "Zn": [[9.93, 2.789, 1.815], [6.117, 5.654, 9.751], [5.337, 1.828, 4.811], [5.243, 0.884, 0.173], [4.377, 2.156, 8.015], [2.892, 10.783, 5.982], [7.624, 2.799, 9.552], [2.243, 2.805, 6.387], [1.723, 7.639, 9.961], [0.986, 7.069, 1.982], [7.647, 0.209, 8.492], [5.428, 9.781, 2.462], [7.919, 7.457, 4.982], [1.568, 7.929, 6.788], [6.123, 9.53, 6.294], [9.477, 3.244, 6.485], [4.917, 6.71, 6.69], [5.169, 3.407, 2.296]]}}, "structure_relaxed_by_dft": {"cubic_cell_side_angstrom": 10.767, "positions_angstrom": {"Al": [[7.41, 7.875, 1.234], [8.836, 6.037, 8.01], [9.934, 8.757, 7.177], [10.462, 5.88, 4.369], [10.327, 8.93, 4.238], [1.762, 3.904, 3.128], [2.287, 5.599, 5.528]], "Ge": [[7.792, 4.106, 4.102], [2.826, 8.215, 4.152], [7.916, 0.256, 4.275], [3.256, 5.305, 8.577], [3.085, 1.205, 2.994], [8.597, 5.104, 0.807], [2.442, 10.495, 9.129], [8.131, 0.263, 0.987], [3.442, 5.445, 0.945], [0.216, 4.412, 9.437], [6.381, 4.146, 7.006]], "In": [[10.696, 1.078, 8.365], [2.675, 2.545, 10.765], [0.137, 1.239, 4.477], [5.369, 6.784, 3.545], [5.204, 8.612, 9.637], [0.592, 10.437, 1.369], [9.701, 8.432, 9.965]], "O": [[9.601, 7.342, 3.975], [9.467, 4.476, 4.782], [6.521, 0.388, 5.355], [0.177, 9.299, 5.873], [10.336, 10.366, 3.163], [8.563, 9.512, 4.88], [8.346, 9.308, 0.586], [7.065, 5.722, 4.198], [2.833, 6.23, 7.085], [8.865, 7.388, 6.892], [3.328, 6.487, 4.412], [9.304, 9.925, 8.385], [6.392, 3.039, 3.675], [2.23, 4.189, 1.301], [0.896, 2.77, 9.531], [4.065, 8.498, 3.01], [0.64, 2.552, 2.92], [7.552, 3.442, 5.928], [8.496, 4.005, 2.286], [4.058, 4.794, 10.17], [8.766, 1.874, 8.25], [3.112, 8.899, 9.288], [7.191, 5.409, 7.95], [3.063, 8.844, 5.8], [2.357, 0.823, 1.415], [0.767, 6.435, 5.647], [7.324, 4.365, 10.607], [0.449, 8.428, 0.628], [10.129, 4.317, 0.253], [7.217, 1.028, 10.444], [2.655, 6.977, 0.839], [4.639, 2.525, 0.691], [1.795, 0.167, 7.573], [6.409, 7.296, 10.685], [9.958, 4.594, 7.99], [4.8, 5.358, 2.051], [3.028, 3.622, 8.046], [5.349, 9.838, 0.521], [6.682, 8.232, 2.751], [2.079, 0.483, 4.262], [0.309, 2.086, 6.448], [7.322, 0.272, 2.551], [3.357, 2.922, 3.221], [4.97, 4.784, 6.27], [6.097, 9.855, 8.155], [6.068, 2.938, 8.278], [1.568, 5.598, 9.402], [0.451, 8.138, 8.369], [3.91, 1.641, 6.183], [5.937, 7.801, 5.53], [4.677, 0.595, 3.289], [8.661, 6.676, 1.467], [0.78, 5.453, 3.024], [9.693, 1.054, 0.892], [4.68, 6.616, 8.645], [9.169, 6.495, 9.654], [0.94, 0.021, 10.016], [1.244, 8.401, 3.445], [1.914, 4.027, 4.968], [3.637, 1.007, 9.471], [8.89, 1.696, 4.446]], "Zn": [[9.926, 2.793, 1.802], [6.098, 5.628, 9.747], [5.317, 1.847, 4.798], [5.22, 0.867, 0.16], [4.378, 2.123, 8.002], [2.907, 10.753, 5.965], [7.62, 2.806, 9.537], [2.226, 2.792, 6.395], [1.716, 7.622, 9.951], [0.955, 7.051, 1.969], [7.616, 0.229, 8.471], [5.431, 9.767, 2.465], [7.89, 7.451, 4.948], [1.579, 7.919, 6.786], [6.099, 9.526, 6.269], [9.446, 3.218, 6.481], [4.912, 6.716, 6.687], [5.174, 3.4, 2.278]]}}, "run_times": ["melt and quench on the learned potential PET-MAD-S 1.6 (with VASP's single points, to correct its pressure), 6 runs (99 to 104 atoms): 2,093 to 5,571 s each on 16 vCPUs (AMD EPYC, Intel Xeon).", "r²SCAN+rVV10 relaxation in VASP, 6 runs (99 to 104 atoms): 675 to 2,714 s each on 16 vCPUs (AMD EPYC, Intel Xeon).", "r²SCAN response to a field in VASP, 4 runs (99 to 104 atoms): 1,476 to 3,103 s each on 16 vCPUs (AMD EPYC, Intel Xeon).", "r²SCAN+rVV10 force constants in VASP, 4 runs (99 to 104 atoms): 1,589 to 1,900 s each on 16 vCPUs (AMD EPYC, Intel Xeon).", "r²SCAN+rVV10 elastic constants in VASP, 6 runs (99 to 104 atoms): 2,066 to 5,573 s each on 16 vCPUs (AMD EPYC, Intel Xeon).", "HSE06 levels in VASP, 4 runs (99 to 104 atoms): 231 to 422 s each on 16 vCPUs (AMD EPYC).", "r²SCAN optical spectrum in VASP, 4 runs (99 to 104 atoms): 1,080 to 2,707 s each on 16 vCPUs (AMD EPYC, Intel Xeon)."]}